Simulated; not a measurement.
{"formula": "C12H12F4O8Zn", "space_group": "P-1", "property": "band gap under pressure", "method": {"name": "r²SCAN+rVV10, from cells of slightly less and more volume with the shape and atoms relaxed, at 0 K", "program": "dft", "known_error": "In our tests of r²SCAN on nine mostly stiff crystals without moments, the gap's dE/d ln V was on average 1.0 eV from the measured one and its dE/dP 7 meV per GPa, though a soft crystal's error per GPa can be many times that."}, "notes": ["Its molecules, chains or layers are only weakly bound to one another, so the modulus, and any slope per GPa, is rough.", "The remaining notes are on the crystal's structure and ground state.", "The gap in r²SCAN+rVV10 is typically 20 to 30% too narrow, by our tests."], "values": {"gap_slope_with_pressure_meV_per_GPa": -101, "gap_slope_with_log_volume_eV": 1.52, "least_direct_gap_slope_with_log_volume_eV": 1.46, "hydrostatic_bulk_modulus_GPa": 15.0}, "structure": {"cell": {"a": 4.99, "b": 8.788, "c": 9.176, "alpha": 116.73, "beta": 97.67, "gamma": 93.47}, "sites": [["Zn", "1a", 0, 0, 0], ["H", "2i", 0.0239, 0.2919, 0.7872], ["H", "2i", 0.1002, 0.0764, 0.6997], ["H", "2i", 0.0939, 0.2974, 0.043], ["H", "2i", 0.3904, 0.7977, 0.1329], ["H", "2i", 0.3979, 0.9267, 0.3489], ["H", "2i", 0.4829, 0.0779, 0.1873], ["C", "2i", 0.0056, 0.1718, 0.7955], ["C", "2i", 0.1961, 0.6723, 0.7674], ["C", "2i", 0.2906, 0.8941, 0.2245], ["C", "2i", 0.3505, 0.583, 0.6289], ["C", "2i", 0.3704, 0.6362, 0.5087], ["C", "2i", 0.4835, 0.4443, 0.6169], ["O", "2i", 0.0459, 0.5819, 0.8042], ["O", "2i", 0.1554, 0.197, 0.9521], ["O", "2i", 0.2333, 0.8362, 0.8364], ["O", "2i", 0.2976, 0.0452, 0.2013], ["F", "2i", 0.2401, 0.7651, 0.5091], ["F", "2i", 0.4839, 0.3909, 0.7318]], "relaxed_in": "r²SCAN+rVV10", "starting_structure": "a measured one from the Crystallography Open Database"}, "ground_state": {"method": "r²SCAN+rVV10", "program": "dft", "energy_above_hull_meV_per_atom": 269, "band_gap_eV": 3.42, "magnetic_order": "none"}, "notes_on_the_results": {"notes": ["With 2% less and more volume (steps of 0.02 in ln V), and the shape and atoms relaxed, the pressure changes by +0.32 and −0.28 GPa, which is a bulk modulus of 15.0 GPa. Each 1% of volume changes a by 0.31%, b by 0.14% and c by 0.47%, and the angles too.", "The r²SCAN+rVV10 gap changes by −29 meV when squeezed and by +31 meV when stretched, so dE/d ln V is 1.52 eV and dE/dP is −101.4 meV per GPa.", "The least direct gap changes by −28 meV when squeezed and by +30 meV when stretched, so its dE/d ln V is 1.46 eV and its dE/dP is −97.5 meV per GPa.", "The remaining notes are on the crystal's structure and ground state.", "Its volume ends 6% smaller than in the measured structure from which it began. The calculation leaves out thermal and zero-point expansion."]}, "run_times": {"this_property": ["r²SCAN+rVV10 relaxation in a fixed cell, 11 runs (37 atoms, 112 k-points): from 24 s (1 step) to 74 s (9 steps) on 16 vCPUs (AMD EPYC), summing to 9.2 min.", "r²SCAN+rVV10 single point with band energies, 3 runs (37 atoms, 36 k-points, bands at 78 k-points): 12 to 18 s each on 16 vCPUs (AMD EPYC), summing to 43 s.", "Together these used 2.6 vCPU-hours."]}}